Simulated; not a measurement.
{"formula": "Sc4SnAsSe2", "space_group": "P2/m", "property": "plasma frequency and Fermi velocity", "method": {"name": "r²SCAN", "program": "The DFT code and BoltzTraP2 26.3.1", "known_error": "In our tests on 28 metals, its plasma frequencies missed the measured ones by 13% in the median and were mostly too high, most of all in the magnets Fe and FeSn, at 1.7 and 2.6 times the measured."}, "notes": ["BoltzTraP2 interpolated the bands from 871 irreducible k-points. The sums over the Fermi surface are at 300 K, without spin–orbit coupling. The plasma frequency is Drude's, unscreened. All electrons are taken to have one mean free path λ, which isn't calculated. Correlations that make electrons heavier are left out."], "structure": {"cell": {"a": 6.856, "b": 3.929, "c": 6.858, "beta": 109.3}, "sites": [["Sc", "2m", 0.2604, 0, 0.7583], ["Sc", "2n", 0.2592, 0.5, 0.2513], ["Sn", "1a", 0, 0, 0], ["As", "1e", 0.5, 0.5, 0], ["Se", "1f", 0, 0.5, 0.5], ["Se", "1g", 0.5, 0, 0.5]], "relaxed_in": "r²SCAN", "starting_structure": "a calculated one from the Alexandria database"}, "values": {"plasma_frequency_eV": 3.58, "rms_fermi_velocity_1e5_m_per_s": 6.03, "resistivity_times_mean_free_path_1e-16_ohm_m2": 23.3, "lowest_plasma_frequency_eV": 3.51, "highest_plasma_frequency_eV": 3.62, "resistivity_times_mean_free_path_along_best_axis_1e-16_ohm_m2": 22.5, "resistivity_times_mean_free_path_along_worst_axis_1e-16_ohm_m2": 23.9}, "ground_state": {"method": "r²SCAN", "program": "dft", "energy_above_hull_meV_per_atom": 52, "magnetic_order": "none"}, "notes_on_the_results": {"notes": ["The plasma frequency is 3.62 eV at 7° from [10−1], 3.60 along b and 3.51 at 7° from [101], with a root mean square of 3.58. On their own k-mesh, these sums have 0.29 states per eV and atom at the Fermi level.", "The resistivity times λ is 22.5 × 10⁻¹⁶ Ω m² along b, 23.6 at 11° from [101] and 23.9 at 11° from [10−1], with a harmonic mean of 23.3."]}, "run_times": {"this_property": ["r²SCAN single point with band energies, 5 runs (8 atoms, 250 k-points): from 10 s (bands at 126 k-points) to 20 s (bands at 871 k-points) on 16 vCPUs (AMD EPYC), summing to 68 s.", "BoltzTraP2, band interpolation and Boltzmann transport, 3 runs (8 atoms, 6 bands): from 4 s (126 irreducible k-points) to 5 s (871 irreducible k-points) on 4 vCPUs (Intel Xeon), summing to 13 s.", "Together these used 19 vCPU-minutes."]}}